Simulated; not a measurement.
{"formula": "CaPtSbO6", "space_group": "P-31c", "property": "magnetic ordering temperature, exchange couplings and magnons", "method": {"name": "r²SCAN linear response, with a classical Monte Carlo", "program": "The DFT code and UppASD 6.0.2"}, "notes": ["These values belong to the calculated collinear order, which may well not be the real one, and another order would have others.", "The spins are turned slightly, with all the electrons free to relax, and the energy is mapped on E = −Σ J e·e over pairs of unit vectors, so a positive J favours parallel spins.", "The Curie–Weiss temperature is much rougher than an ordering temperature, and can have the wrong sign where couplings compete.", "A coupling's neighbours are the number of such pairs that an atom of its first site has, on average.", "The values leave out spin–orbit coupling.", "The remaining notes are on the crystal's structure and ground state.", "Without a U, r²SCAN can turn an insulating oxide or halide with moments into a metal.", "r²SCAN can give a metal moments that are too large, or that the real one lacks, and can choose the wrong order."], "caution": "Some of these results are doubtful; see the notes after them.", "structure": {"cell": {"a": 5.244, "c": 9.932}, "sites": [["Ca", "2b", 0, 0, 0], ["Pt", "2c", "1/3", "2/3", 0.25], ["Sb", "2d", "2/3", "1/3", 0.25], ["O", "12i", 0.0025, 0.3634, 0.1423]], "relaxed_in": "r²SCAN", "starting_structure": "a calculated one from the Alexandria database"}, "values": {"curie_temperature_K": 155, "mean_field_temperature_K": 218, "curie_weiss_temperature_K": 218, "model_keeps_the_order": true, "magnon_bandwidth_meV": 174, "spin_wave_stiffness_meV_Å2": 387, "exchange_stiffness_pJ_per_m": 1.3, "mean_spins_with_what_they_induce_μB": {"Pt": 1.0}, "chief_couplings": [{"pair": "Pt–Pt", "distance_Å": 5.24, "neighbours": 6, "J_meV": 8.1}, {"pair": "Pt–Pt", "distance_Å": 5.82, "neighbours": 6, "J_meV": 2.2}, {"pair": "Pt–Pt", "distance_Å": 7.83, "neighbours": 6, "J_meV": 0.19}, {"pair": "Pt–Pt", "distance_Å": 9.08, "neighbours": 6, "J_meV": -0.8}, {"pair": "Pt–Pt", "distance_Å": 9.43, "neighbours": 6, "J_meV": -0.23}, {"pair": "Pt–Pt", "distance_Å": 9.43, "neighbours": 6, "J_meV": -0.06}, {"pair": "Pt–Pt", "distance_Å": 10.49, "neighbours": 6, "J_meV": 0.34}]}, "ground_state": {"method": "r²SCAN", "program": "dft", "energy_above_hull_meV_per_atom": 59, "magnetic_order": "ferromagnetic"}, "notes_on_the_results": {"notes": ["An oxide or a halide without a gap is often a false metal, whose couplings can be far from the real crystal's.", "In this calculation it is a metal. The moment on O (0.11 μB) counts as induced, and not as a spin. Induced moments are by Hirshfeld's partitioning.", "All of one atom's couplings add up to: Pt +56.4 meV. The model fades them out between 12 and 24 Å, and each sum is of the faded ones, though the chief couplings are given whole.", "In the model this order is stable against every small turn, so no spiral, canting or other order lies lower.", "Moments this small change their size as they turn, which the model leaves out, so the temperatures may be wrong by a factor of two or more.", "The magnons are from linear spin-wave theory without anisotropy. Their stiffness is the geometric mean of three principal values that run from 230 to 510 meV Å². The higher magnons would be broadened by the electrons' spin flips. The model holds these small moments at a fixed size, so its magnons may be far off.", "The response is on a k-mesh of 500 points, with a smearing of 0.1 eV.", "A metal's distant couplings converge slowly. In our test on 142 metals of up to 16 atoms, by the force theorem, a k-mesh 1.5 times as fine, with the couplings faded out by 36 Å, changed the mean-field temperature by a median 1%. It changed those stiffnesses and magnon speeds that we would give as values by a median 3%, and one in ten by over 14%, and it reversed the order's stability against small turns in 9 of the metals.", "The remaining notes are on the crystal's structure and ground state.", "The Pt ions lie on a symmetry axis and, by a rough count from the net moment, may have their d level partly filled. Uniform strains that split it led to no clearly lower state, but no run started from a Jahn–Teller distortion that alternates from ion to ion. So r²SCAN could have missed a gap that needs such a distortion, or an order of the orbitals or charges.", "Spin–orbit coupling takes the ground state's density of states at the Fermi level from 0.49 to 0.60 per eV per atom."]}, "run_times": {"this_property": ["r²SCAN single point (18 atoms, 75 k-points, spin-polarised, light settings): 13 s on 4 vCPUs (AMD EPYC).", "r²SCAN single point with exchange couplings (18 atoms, 500 k-points, spin-polarised): 12 min on 8 vCPUs (Intel Xeon).", "UppASD, classical Heisenberg Monte Carlo temperature scan with the model's ground state and spin waves (2 spins and 466 couplings per cell, supercells of some thousands of spins): 3.7 min on 2 vCPUs (Intel Xeon).", "Together these used 1.7 vCPU-hours."]}}